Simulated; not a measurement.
{"formula": "NdCoH6", "space_group": "R-3m", "property": "Bader charges", "method": {"name": "r²SCAN, with Bader's analysis of the density", "program": "our DFT code", "known_error": "In our tests on ten compounds of lanthanides with 4f in the core, our DFT code's charge on the lanthanide was 0.03 to 0.08 e higher than VASP's, and no other element's differed by more."}, "notes": ["A Bader charge is not an oxidation state: in a salt it's usually smaller, and in an alloy it also counts how the atoms share the space.", "Our own script averages the atoms' charges, and gives any maximum of the density on a bond between two like atoms of a non-metal or metalloid to those atoms.", "The remaining notes are on the crystal's structure and ground state.", "Nd is calculated as trivalent, with its 4f electrons held in the core, so their moment and levels are left out. Its PAW file is pslibrary's, regenerated with an added f projector that was set by agreement with VASP.", "The gap in r²SCAN is usually too narrow, but the 4f levels that are left out, above all Pr's and Tb's, can really lie inside a wide gap, and make the real one narrower still."], "values": {"mean_charges_e": {"Nd": 2.05, "Co": 0.33, "H": -0.4}, "mean_basin_volumes_Å3": {"Nd": 17.6, "Co": 10.7, "H": 6.0}}, "structure": {"cell": {"a": 4.439, "c": 11.259}, "sites": [["Nd", "3a", 0, 0, 0], ["Co", "3b", 0, 0, 0.5], ["H", "18h", 0.1688, 0.8312, 0.2399]], "relaxed_in": "r²SCAN", "starting_structure": "a calculated one from the Alexandria database"}, "ground_state": {"method": "r²SCAN", "program": "our DFT code", "energy_above_hull_meV_per_atom": 0, "magnetic_order_without_4f_moments": "none"}, "run_times": {"this_property": ["Our DFT code, r²SCAN single point with Bader charges (8 atoms, 9×9×9 k-mesh): 11 s on 4 vCPUs (Intel Xeon)."]}}